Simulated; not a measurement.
{"formula": "LaAgAu4", "space_group": "F-43m", "property": "Bader charges", "method": {"name": "r²SCAN, with Bader's analysis of the density", "program": "our DFT code", "known_error": "In our tests on over 100 crystals, our DFT code's and VASP's mean charges of an element differed by 0.01 e in the median, and by about 0.3 e at most, in perchlorates, where our DFT code's match a calculation with all the electrons."}, "notes": ["A Bader charge is not an oxidation state: in a salt it's usually smaller, and in an alloy it also counts how the atoms share the space.", "Our own script averages the atoms' charges, and gives any maximum of the density on a bond between two like atoms of a non-metal or metalloid to those atoms.", "Electrons between the atoms, as in an electride, count as an atom's unless the density has a maximum there.", "The values leave out spin–orbit coupling."], "values": {"mean_charges_e": {"La": 1.69, "Ag": -0.04, "Au": -0.41}, "mean_basin_volumes_Å3": {"La": 20.5, "Ag": 20.7, "Au": 20.4}}, "structure": {"cell": {"a": 7.892}, "sites": [["La", "4a", 0, 0, 0], ["Ag", "4c", 0.25, 0.25, 0.25], ["Au", "16e", 0.6242, 0.6242, 0.6242]], "relaxed_in": "r²SCAN", "starting_structure": "a calculated one from the Alexandria database"}, "ground_state": {"method": "r²SCAN", "program": "our DFT code", "energy_above_hull_meV_per_atom": 66, "magnetic_order": "none"}, "run_times": {"this_property": ["Our DFT code, r²SCAN single point with Bader charges (6 atoms, 9×9×9 k-mesh): 17 s on 4 vCPUs (Intel Xeon)."]}}